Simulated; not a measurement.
{"formula": "Sr2FeH6", "space_group": "Fm-3m", "property": "Bader charges", "method": {"name": "r²SCAN, with Bader's analysis of the density", "program": "our DFT code", "known_error": "In our tests on over 100 crystals, our DFT code's and VASP's mean charges of an element differed by 0.01 e in the median, and by about 0.3 e at most, in perchlorates, where our DFT code's match a calculation with all the electrons."}, "notes": ["A Bader charge is not an oxidation state: in a salt it's usually smaller, and in an alloy it also counts how the atoms share the space.", "Our own script averages the atoms' charges, and gives any maximum of the density on a bond between two like atoms of a non-metal or metalloid to those atoms.", "The remaining notes are on the crystal's structure and ground state.", "The gap in r²SCAN is typically 20 to 30% too narrow, by our tests."], "structure": {"cell": {"a": 7.403}, "sites": [["Sr", "8c", 0.25, 0.25, 0.25], ["Fe", "4a", 0, 0, 0], ["H", "24e", 0.218, 0, 0]], "relaxed_in": "r²SCAN", "starting_structure": "a calculated one from the Materials Project"}, "values": {"mean_charges_e": {"Sr": 1.49, "Fe": 0.4, "H": -0.56}, "mean_basin_volumes_Å3": {"Sr": 17.9, "Fe": 11.3, "H": 9.0}}, "ground_state": {"method": "r²SCAN", "program": "our DFT code", "energy_above_hull_meV_per_atom": 0, "magnetic_order": "none"}, "run_times": {"this_property": ["Our DFT code, r²SCAN single point with Bader charges (9 atoms, 7×7×7 k-mesh): 5 s on 4 vCPUs (AMD EPYC)."]}}